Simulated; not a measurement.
{"material": "amorphous Ti₀.₈B₀.₂O₁.₆₃N₀.₁₈ on monolayer WS₂", "family": "amorphous insulators on monolayer channels", "design": {"channel": "WS2", "host": "Ti", "guest": "B", "share": 0.2, "nitrogen": 0.1}, "what": "band alignment of amorphous Ti₀.₈B₀.₂O₁.₆₃N₀.₁₈ and monolayer WS₂, as the mean of 15 stacks", "method": "A stack is periodic, with one perfect trigonal prismatic sheet of 12 formula units between the two faces of a film of the insulator. The film was melted and quenched alone by the learned potential PET-MAD, with every mass set to 25 u, and four hydrogens on each face, which extra anions balance (two H₂O in an oxide). Restraints kept it within 21 Å, the anions apart, and each hydrogen on an anion near its face. That potential, with D3's dispersion, laid the sheet on the film and set the stack's height. Then r²SCAN+rVV10 relaxed its atoms for up to about eight steps at Γ, and r²SCAN at one other k-point lined up the sheet and the film's middle by the potentials at their atoms. The insulator's edges are medians over 6 cells of the glass alone, which PET-MAD quenched and r²SCAN relaxed. They are from PBE0 with 1/ε∞ of exact exchange, in one snapshot of PET-MAD's zero-point and 300 K vibrations. The sheet is cut from the 2H crystal, as r²SCAN+rVV10 relaxes that. Its edges are the free sheet's in HSE06, each moved as spin–orbit coupling moves r²SCAN's. The code is our DFT code, but for the crystal, the spin–orbit shifts and the glass's ε∞, which are VASP's. VASP is version 6.6.1, in our patched build r9 for the channel, and our patched build r10 for the permittivity. Stacks and cells of the glass are tested by their structures, with limits of our own, and those that fail are left out of the means. A stack fails if its film flew apart in the melt, if its film is polarised, if it holds a molecule of N₂, or if it partly crystallised. A cell of the glass fails for either of the last two reasons, and also counts as partly crystallised if neighbouring cations' bond-order vectors q₆ overlap by over 0.5 on average. One with a bond between two anions is also run in r²SCAN on 2×2×2 k-points, and fails unless it has a gap of at least 0.5 eV there. Any that fail several tests are counted under only one. The method's own check against measurements was made without these tests. A film counts as polarised if its ions' formal charges, such as −2 for O, add up to a dipole of over 15 e Å, or if its potential varies by over 1 eV with depth. That potential is r²SCAN's at the atoms, less the bulk glass's, averaged over each of six layers 3 Å deep, and without the part that the two surfaces share in the median of this design's films. In 1 of the 6 cells of the glass that count, the relaxation stopped with a force of over 0.1 eV/Å left. The largest is 0.39 eV/Å. In 6 of the 6 cells of the glass that count, the conduction edge passes over a different number of empty levels in the snapshot than at rest, so its shift with the vibrations is partly a change of level. PET-MAD gives forces in two ways, as the gradient of its energy and by a quicker direct prediction, which needn't agree with it. The glass alone was quenched with the gradient. The stacks, and the glasses in the method's own check against measurements, were quenched with the direct forces. The optical permittivity is from r²SCAN in VASP.", "check_against_measurements": {"summary": "This method failed its check, against 20 barriers for holes by photoemission on MoS₂ and WS₂ of one or more layers. A change of insulator was 1.31 eV off (root mean square), where 0.5 was allowed and predicting no change gives 1.28. The values were 1.0 eV off, and the worst, one each of TiO₂ and ZnO, 2.5 eV. Three changes of channel on silica were 0.95 eV off, against 0.57. Six conduction edges by internal photoemission were from 0.4 eV too low to 1.4 eV too high. These figures are from before hydrogen was tethered to the anions in the melt. The channel's gap, which the barrier for electrons subtracts, is unchecked, as are the density, the permittivity and the bonds.", "properties": {}}, "caveats": ["A stack has a gap if r²SCAN gives it over 0.3 eV at its one k-point. The others are averaged in, and the mean is unsound if they are the majority.", "By our own rule, a cell is partly crystallised if its cations' strongest Bragg peak is over half a perfect crystal's. Glassy ones have 0.15 to 0.4 of it, and some lie between.", "The hybrid's gaps of these glasses can miss those of real films by about 2 eV either way. Silica's is 9.9 eV against a measured 8.9 (Afanas'ev and Stesmans, 2000).", "The quick quench leaves defects in some films, such as molecules of water, or silicon with under four anions."], "caution": "Some of these results are doubtful; see the notes after them.", "percent_of_stacks_with_a_gap": 100.0, "channel_gap_ev": 2.09, "values": {"electron_barrier_ev": 0.224, "hole_barrier_ev": 2.118, "insulator_gap_ev": 4.432, "density_g_cm3": 2.95, "optical_permittivity": 4.267}, "standard_errors_of_sampling": {"electron_barrier_ev": 0.104, "hole_barrier_ev": 0.102, "insulator_gap_ev": 0.064, "density_g_cm3": 0.039, "optical_permittivity": 0.091}, "standard_deviation_between_stacks_ev": 0.361, "with_the_glass_edges_from": {"r2scan": {"electron_barrier_ev": -0.589, "hole_barrier_ev": 1.377}, "hse06": {"electron_barrier_ev": -0.099, "hole_barrier_ev": 1.902}, "dielectric_dependent_pbe0_at_rest": {"electron_barrier_ev": 0.228, "hole_barrier_ev": 2.257}}, "tests_of_the_structures": {"stacks": {"calculated": 16, "passed": 15, "polarised": 1}, "cells_of_the_glass": {"calculated": 6, "passed": 6}}, "estimate_for_four_sheets": {"how": "No such stack was calculated. Four free sheets' edges are placed by the potentials at their outermost sheet's atoms, in the monolayer's line-up. They are from a 6×6 k-mesh, which can widen the gap by about 0.1 eV.", "electron_barrier_ev": 0.259, "hole_barrier_ev": 2.499, "channel_gap_ev": 1.674}, "definitions": "The barrier for holes is the channel's valence edge less the insulator's, and that for electrons is the insulator's conduction edge less the channel's. By our own rule, the glass's valence edge passes over one filled level for every 20 anions, which in oxides usually puts it 0.2 to 0.7 eV under the highest, and with nitrogen can put it further. Its conduction edge passes over up to as many empty levels that are spread over fewer than ten atoms.", "notes_on_the_results": {"caveats": ["The barriers rest on the dipoles of the film's faces, which the potential and the assumed amount of hydrogen set, and the standard errors leave that out. The potential feels no long-range field, and nothing keeps a film unpolarised. So a stack's barriers are for the film's middle, between faces whose own can differ by up to 1 eV in the stacks that count. An insulator that is grown on a sheet may meet it quite differently, and its screening of the sheet's gap isn't included."]}, "run_times": ["r²SCAN and HSE06 on the channel in our DFT code, 2 runs (3 to 12 atoms): 22 to 28 s each on 16 vCPUs (AMD EPYC, Intel Xeon).", "melt and quench of the film with PET-MAD, 16 runs (138 atoms): 1,077 to 2,976 s each on 4 vCPUs (AMD EPYC, Intel Xeon).", "relaxation of the sheet on the film with PET-MAD and D3, 16 runs (174 atoms): 330 to 951 s each on 4 vCPUs (AMD EPYC, Intel Xeon).", "r²SCAN+rVV10 relaxation of the stack in our DFT code, 16 runs (174 atoms): 72 to 234 s each on 16 vCPUs (AMD EPYC, Intel Xeon).", "melt, quench and vibrations of the glass with PET-MAD, on its energy's gradient, 6 runs (112 atoms): 3,371 to 3,524 s each on 4 vCPUs (AMD EPYC).", "r²SCAN relaxation of the glass in our DFT code, 6 runs (112 atoms): 253 to 934 s each on 16 vCPUs (AMD EPYC, Intel Xeon).", "levels of the glass in our DFT code, once with HSE06 and twice with dielectric-dependent PBE0, 6 runs (112 atoms): 354 to 699 s each on 16 vCPUs (AMD EPYC, Intel Xeon)."]}